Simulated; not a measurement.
{"formula": "Bi3In5S12", "space_group": "C2/m", "property": "point defect", "of": {"defect": "In on Bi's site", "site": ["Bi", "4i", 0.447, 0, 0.2902]}, "method": {"name": "r²SCAN supercell at one k-point, searched from several starting structures in PBEsol, corrected for its size, and set against HSE06's band edges", "program": "VASP 6.6.1, with our DFT code for the band edges and the permittivity, and pydefect 0.10.1 for the correction"}, "notes": ["Only the nearest neighbours are listed, so longer bonds may be left out.", "The remaining notes are on the crystal's structure and ground state.", "With spin–orbit coupling a gap in r²SCAN is usually too narrow, so it needn't be nearer the real one than the gap without."], "caution": "Some of these results are doubtful; see the notes after them.", "values": {"host_band_gap_eV": 2.09, "stable_charges": [0, -2], "further_charges_may_be_stable": true, "transition_levels": [{"charges": "0/-2", "above_valence_band_eV": 1.71, "below_conduction_band_eV": 0.38}], "formation_energy_with_fermi_level_at_valence_band_top_eV": {"0": 0.6, "-1": 2.36, "-2": 4.01}, "formation_energy_with_fermi_level_in_mid_gap_eV": 0.6, "growth_for_these_energies": {"favours_the_defect": "most", "chemical_potentials_from_elements_at_0_K_eV": {"In": -0.82, "Bi": 0.0}, "in_equilibrium_with": ["the phases into which the crystal would decompose, in its place", "solid In₂S₃ from the Materials Project", "solid BiInS₃ (structure by analogy)"]}, "capture_of_a_carrier": {"charge_before": -2, "captures": "hole", "zero_phonon_line_eV": 1.66, "relaxation_energy_eV": 0.45, "mean_phonon_energy_meV": 22, "huang_rhys_factor": 20.2, "classical_barrier_to_nonradiative_capture_eV": 0.81, "emission_peak_if_radiative_eV": 1.2, "emission_width_at_300_K_eV": 0.37}}, "structure": {"cell": {"a": 33.423, "b": 3.892, "c": 14.464, "beta": 90.36}, "sites": [["Bi", "4i", 0.1344, 0, 0.4855], ["Bi", "4i", 0.3228, 0, 0.7699], ["Bi", "4i", 0.447, 0, 0.2902], ["In", "2a", 0, 0, 0], ["In", "2c", 0, 0, 0.5], ["In", "4i", 0.0698, 0, 0.22], ["In", "4i", 0.2179, 0, 0.9161], ["In", "4i", 0.3264, 0, 0.2799], ["In", "4i", 0.4022, 0, 0.0059], ["S", "4i", 0.0057, 0, 0.3187], ["S", "4i", 0.0621, 0, 0.9013], ["S", "4i", 0.1144, 0, 0.6816], ["S", "4i", 0.1251, 0, 0.1028], ["S", "4i", 0.193, 0, 0.3482], ["S", "4i", 0.2217, 0, 0.7372], ["S", "4i", 0.2277, 0, 0.0902], ["S", "4i", 0.3185, 0, 0.4591], ["S", "4i", 0.3376, 0, 0.1016], ["S", "4i", 0.397, 0, 0.6897], ["S", "4i", 0.4472, 0, 0.4729], ["S", "4i", 0.4661, 0, 0.8947]], "relaxed_in": "r²SCAN", "starting_structure": "a calculated one from the Materials Project"}, "ground_state": {"method": "r²SCAN", "program": "our DFT code", "energy_above_hull_meV_per_atom": 10, "magnetic_order": "none"}, "notes_on_the_results": {"notes": ["Charges from 0 to −2 were calculated, in a supercell of 120 atoms whose images lie 11.7 Å apart. There, at one mean-value k-point, away from Γ, VASP relaxed eleven defect structures with PBEsol, and then, with r²SCAN, the best at each charge that the defect held. A relaxation stops, often at its first step in the second functional, once it is predicted to gain under 4 meV more in the first or 8 meV in the second, and that gain is counted. One that runs out of steps may have up to 50 meV left. The size correction (after Kumagai and Oba) uses a static permittivity of 28 to 62 by axis. Of three sites it is on the one that is lowest at a charge of −2, by 0.31 and 0.52 eV in PBEsol. Its other charges were started only there, and on another site its levels may differ.", "Aligned by the mean electrostatic potential, HSE06's valence-band top lies 0.33 eV below r²SCAN's, and its conduction-band bottom 0.12 eV above r²SCAN's, whose gap is 1.64 eV with the supercell's settings. These values leave out spin–orbit coupling, which narrows the ground state's gap by 0.12 eV. Unless it is said below, a deep level stays put while those edges move, so its depth changes by that edge's shift.", "The level (0/−2) takes more than one electron at once, but there the charge −1 lies 0.05 eV higher, so near that a negative U isn't shown.", "At a charge of −2, it has 7 S at 2.89 to 3.24 Å, where Bi had 7 S at 2.64 to 3.40 Å, and lies 0.3 Å off the site. At a charge of 0, it has 5 S at 2.49 to 2.65 Å, where Bi had 5 S at 2.64 to 2.86 Å, and lies 0.5 Å off the site.", "These energies put the crystal 10 meV per atom above its competing phases of other formulas, which is within the functional's error, so it is taken as level with them, which narrows the chemical potentials' range or fixes them.", "At a charge of −2 the defect can capture a hole from the valence-band top, which frees 1.66 eV. The atoms then move, by 4.8 amu^½ Å in mass-weighted distance, and give 0.45 eV to phonons, so the emission peaks at 1.20 eV. Of that relaxation, 0.11 eV is the correction for the cell's size, mostly for the ions' polarisation beyond it. The motion and its forces are only those within the cell. By the forces that set off that motion, the phonons' mean energy is 22 meV, and so the Huang–Rhys factor is 20. That makes the band 0.24 eV wide at half its height in the cold, and 0.37 eV at 300 K. The two states' parabolas cross 0.81 eV up, which is the classical barrier to capture without light. Any error in HSE06's gap passes into these energies. This capture is at the level (−1/−2), 1.66 eV above the valence-band top and 0.43 eV below the conduction-band bottom. That isn't among the levels above, since the state at a charge of −1 misses being stable by 0.05 eV where it comes nearest. In that state, with one unpaired electron and 46% of the atoms' spin on one In, it has 5 S at 2.63 to 2.85 Å, where Bi had 5 S at 2.64 to 2.86 Å. Stiff modes rule the phonons' mean energy, so the Huang–Rhys factor is a lower bound. In our tests in GaN, this method's emission peaks were 0.15 to 0.9 eV too low.", "No run was made at a positive charge, since the search stops where PBEsol shows no level of the defect's own for more holes, so such a state isn't ruled out.", "With the Fermi level less than 0.08 eV below the conduction-band bottom its energy is below zero, so it would form until it had pushed the Fermi level back.", "The remaining notes are on the crystal's structure and ground state.", "The ground state's band edges weren't searched for again with spin–orbit coupling, so its gap with that may be too wide.", "Spin–orbit coupling narrows the gap in r²SCAN little, if at all. In our tests on such compounds of Pb, Bi or Po, that gap was typically 20 to 30% narrower than HSE06's, which may itself be too wide."], "on_the_method": {"known_error": "This sort of defect wasn't checked systematically, but donors' levels deeper than 0.1 eV were 0.4 eV from measured ones on average, and anion vacancies' 0.6 eV; formation energies were 0.5 eV off for Schottky and Frenkel pairs, nearly all in halides, and a like calculation of neutral oxygen vacancies was 0.8 eV off."}}, "run_times": {"this_property": ["Our DFT code, r²SCAN single point (40 atoms, 20 k-points): 7 s on 16 vCPUs (AMD EPYC).", "Our DFT code, HSE06 single point with band energies (40 atoms, 10 k-points, bands at 4 k-points): 4.7 min on 32 vCPUs (AMD EPYC).", "Our DFT code, r²SCAN single point with band energies (40 atoms, 40 k-points, bands at 4 k-points): 12 s on 16 vCPUs (AMD EPYC).", "Our DFT code, r²SCAN DFPT Γ-point phonons, permittivity and Born charges with their ground state (40 atoms, 40 k-points, further k-points of its own for the field's response): 10 min on 16 vCPUs (AMD EPYC).", "Our DFT code, r²SCAN DFPT Γ-point phonons with their ground state (40 atoms, 96 k-points): 39 min on 16 vCPUs (AMD EPYC).", "pydefect, finite-size charge corrections, 23 runs: 2 to 8 s each on 4 vCPUs (AMD EPYC), summing to 82 s.", "Its runs, timed or not, include those on the perfect crystal, and any on an element, but not those behind its hull of competing phases."]}}